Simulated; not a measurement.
{"formula": "ZnInPS", "space_group": "R3m", "property": "point defect", "of": {"defect": "V on Zn's site"}, "method": {"name": "HSE06 supercell at one k-point, with the atoms held where r²SCAN left them after a search in PBEsol, and corrected for its size", "program": "VASP 6.6.1, with our DFT code for the band gap and the permittivities, and pydefect 0.10.1 for the correction", "known_error": "Twelve levels of V to Ni in five semiconductors, none an oxide or halide, lay 0.2 eV too near the valence band on average and up to 0.75."}, "notes": ["Charges from +3 to −3 were calculated, in a supercell of 48 atoms whose images lie 10.6 Å apart. There, at one mean-value k-point, away from Γ, VASP relaxed 41 defect structures with PBEsol, and then, with r²SCAN, the best at each charge that the defect held. A relaxation stops, often at its first step in the second functional, once it is predicted to gain under 4 meV more in the first or 8 meV in the second, and that gain is counted. One that runs out of steps may have up to 50 meV left. The size correction (after Kumagai and Oba) uses a static permittivity of 10.3 to 11.5 by axis.", "VASP then ran HSE06 on four of the defect's structures and on the perfect cell, with the atoms held. Those are the states that were stable in r²SCAN or might become so, with any other spin that lay lowest in PBEsol but that neither of the two could hold, and the hybrid hasn't tested any other charge. The valence-band top is the perfect cell's highest level, moved by r²SCAN's step from its k-point to the true top, and the gap of 1.7 eV is HSE06's by our DFT code.", "Where V has a partly filled d or f shell, its levels are less sure, since its structures and spins come from semilocal functionals, and a hybrid too can misplace such a shell.", "Only the nearest neighbours are listed, so longer bonds may be left out.", "The remaining notes are on the crystal's structure and ground state.", "The gap in r²SCAN is typically 20 to 30% too narrow, by our tests."], "values": {"host_band_gap_eV": 1.69, "stable_charges": [1, 0], "transition_levels": [{"charges": "+1/0", "above_valence_band_eV": 0.61, "below_conduction_band_eV": 1.08}]}, "structure": {"cell": {"a": 4.033, "c": 19.538}, "sites": [["Zn", "3a", 0, 0, 0], ["In", "3a", 0, 0, 0.4977], ["P", "3a", 0, 0, 0.1196], ["S", "3a", 0, 0, 0.6279]], "relaxed_in": "r²SCAN", "starting_structure": "a calculated one from the Alexandria database"}, "ground_state": {"method": "r²SCAN", "program": "our DFT code", "energy_above_hull_meV_per_atom": 67, "magnetic_order": "none"}, "notes_on_the_results": {"notes": ["As the Fermi level rises through the gap, the defect's charge goes from +1 to 0. (+1/0) lies 0.61 eV above the valence-band top and 1.08 eV below the conduction-band bottom. No negative state was found to be stable in the gap.", "Counting from the valence-band top, the study from r²SCAN's energies, in the same gap, has (+1/0) at 0.76 eV.", "At a charge of +1, with two unpaired electrons and 91% of the atoms' spin on one V, it has 1 P at 2.37 Å and 3 S at 2.39 Å, where Zn had 1 P at 2.34 Å and 3 S at 2.45 Å. At a charge of 0, with three unpaired electrons and 93% of the atoms' spin on one V, it has 1 P at 2.44 Å and 3 S at 2.47 Å, where Zn had 1 P at 2.34 Å and 3 S at 2.45 Å.", "In HSE06 some of the charge is in a band at a charge of −3, so that state is left out."]}, "run_times": {"this_property": ["Our DFT code, r²SCAN single point (4 atoms, 108 k-points): 3 s on 4 vCPUs (AMD EPYC).", "Our DFT code, HSE06 single point (4 atoms, 196 k-points): 11 s on 16 vCPUs (AMD EPYC).", "Our DFT code, r²SCAN single point with band energies (4 atoms, 196 k-points, bands at 4 k-points): 3 s on 4 vCPUs (AMD EPYC).", "Our DFT code, r²SCAN DFPT Γ-point phonons, permittivity and Born charges with their ground state (4 atoms, 256 k-points, 864-point k-mesh for the density and further k-points of its own for the field's response): 21 s on 16 vCPUs (AMD EPYC).", "pydefect, finite-size charge corrections, 47 runs: 1 to 3 s each on 4 vCPUs, summing to 1.8 min.", "Its runs, timed or not, include those on the perfect crystal, and the semilocal search for the defect's structures."]}}